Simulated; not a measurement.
{"formula": "LuSn2", "space_group": "Cmcm", "property": "surface energy and work function", "of": {"face": "(0 0 1)", "termination": "LuSn2, with LuSn2 at 2.15 Å beneath it as cut"}, "method": {"name": "r²SCAN on a slab", "program": "dft", "known_error": "In our r²SCAN tests, work functions were 0.2 eV too low on average and up to 0.7 (37 faces of 16 crystals), and five elements' mean surface energies within 21% of measurement; compounds' are untested."}, "notes": ["The surface stress is rough: in our test on one face of a metal, it went from 0.8 to 1.9 N/m with the mesh and the thickness.", "The cut breaks 17.2 Lu–Sn (3.10 to 3.25 Å) and 8.6 Sn–Sn (2.97 to 3.05 Å) bonds per nm², for the two new faces together.", "The slab is bare and stoichiometric. A learned potential (PET-OMat) chose its cut and starting positions, from which r²SCAN relaxed it. A reconstruction may have been missed, and no other thickness was tried.", "The values leave out spin–orbit coupling."], "caution": "Some of these results are doubtful; see the notes after them.", "values": {"surface_energy_J_per_m2": 0.95, "work_function_eV": 3.93, "tensile_surface_stress_averaged_over_directions_N_per_m": 1.2, "outer_atoms_move_out_from_slab_middle_A": {"Lu": -0.02, "Sn": 0.14}}, "structure": {"cell": {"a": 4.326, "b": 16.143, "c": 4.295}, "sites": [["Lu", "4c", 0, 0.0992, 0.25], ["Sn", "4c", 0, 0.4365, 0.25], ["Sn", "4c", 0, 0.7495, 0.25]], "relaxed_in": "r²SCAN", "starting_structure": "a calculated one from the Materials Project", "slab": {"atoms": 24, "thickness_A": 17.2, "surface_cell": {"a": 4.33, "b": 8.36, "gamma": 75.0}}}, "ground_state": {"method": "r²SCAN", "program": "dft", "energy_above_hull_meV_per_atom": 0, "magnetic_order": "none"}, "notes_on_the_results": {"notes": ["Another cut of this face, which the learned potential puts about as low or lower, wasn't calculated to the end or failed a check."]}, "run_times": {"this_property": ["The learned potential PET-OMat, first guess at the structure, which DFT may not use (6 atoms): 10 s on 4 vCPUs (Intel Xeon).", "The learned potential PET-OMat, screening and relaxations of candidate slabs, 3 runs (at most 112 atoms): from 30 s (1 face) to 2.4 min (13 faces) on 16 vCPUs (AMD EPYC), summing to 3.6 min.", "r²SCAN relaxation in a fixed cell, 4 runs (cell with vacuum): from 19 s (12 atoms, 81 k-points, 5 steps) to 3.4 min (48 atoms, 27 k-points, 9 steps) on 16 vCPUs (AMD EPYC), summing to 6.6 min.", "r²SCAN single point, 8 runs: from 16 s (6 atoms, 1,521 k-points) to 2.5 min (48 atoms, 52 k-points, cell with vacuum) on 16 vCPUs (AMD EPYC), summing to 6.3 min.", "Together these used 4.4 vCPU-hours.", "These runs were for 4 cuts of its faces together."]}}